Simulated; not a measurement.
{"formula": "Sr2SiO4", "space_group": "P2_1/c", "property": "point defect", "of": {"defect": "O vacancy", "site": ["O", "4e", 0.155, 0.6773, 0.6411]}, "method": {"name": "DD-RSH-CAM supercell at one k-point, with the atoms relaxed from where r²SCAN left them after a search in PBEsol, and corrected for its size, with r²SCAN's changes of energy in a larger supercell of 252 atoms", "program": "VASP 6.6.1, with our DFT code for the band gap and the permittivities, and pydefect 0.10.1 for the correction", "known_error": "Seven anion vacancies' levels were 0.2 eV from measured ones on average; those tests had no larger supercell and no relaxation in the hybrid."}, "notes": ["Only the nearest neighbours are listed, so longer bonds may be left out. An element's sites are numbered in the order in which the structure lists them.", "In our tests on nine oxides of Zn, Cd or main-group metals, DD-RSH-CAM's gap was always wider than the measured one, by 0.7 eV on average. So this gap may be too wide, and levels may lie nearer one edge or both than is given.", "The remaining notes are on the crystal's structure and ground state.", "The gap in r²SCAN is typically 20 to 30% too narrow, by our tests."], "caution": "Some of these results are doubtful; see the notes after them.", "values": {"host_band_gap_eV": 8.29, "stable_charges": [2, 0], "further_charges_may_be_stable": true, "transition_levels": [{"charges": "+2/0", "above_valence_band_eV": 5.01, "below_conduction_band_eV": 3.27}]}, "structure": {"cell": {"a": 5.672, "b": 7.089, "c": 11.007, "beta": 117.84}, "sites": [["Sr", "4e", 0.0296, 0.0004, 0.3026], ["Sr", "4e", 0.3135, 0.1579, 0.0767], ["Si", "4e", 0.3394, 0.7212, 0.0812], ["O", "4e", 0.155, 0.6773, 0.6411], ["O", "4e", 0.2428, 0.6817, 0.4291], ["O", "4e", 0.2908, 0.0042, 0.5699], ["O", "4e", 0.3459, 0.2307, 0.8222]], "relaxed_in": "r²SCAN", "starting_structure": "a calculated one from the Materials Project"}, "ground_state": {"method": "r²SCAN", "program": "our DFT code", "energy_above_hull_meV_per_atom": 0, "magnetic_order": "none"}, "notes_on_the_results": {"notes": ["Charges from +2 to 0 were calculated, in a supercell of 112 atoms whose images lie 12.1 Å apart. There, at one mean-value k-point, away from Γ, VASP relaxed 17 defect structures with PBEsol, and then, with r²SCAN, the best at each charge that the defect held. A relaxation stops, often at its first step in the second functional, once it is predicted to gain under 4 meV more in the first or 8 meV in the second, and that gain is counted. One that runs out of steps may have up to 50 meV left. The size correction (after Kumagai and Oba) uses a static permittivity of 9.8 to 14.8 by axis. Each of three sites of O had its own search through the charges. The numbers here are for the site O1, on which the defect costs least in r²SCAN, to within 0.1 eV, in mid-gap. Of the four sites that O has, only three were calculated.", "VASP then relaxed the perfect cell and three of the defect's structures in DD-RSH-CAM, on the same lattice. The perfect cell's atoms moved by up to 0.06 Å, which gained 0.47 eV, and the defect's structures were given the same moves beforehand. The valence-band top is the perfect cell's highest level, moved by r²SCAN's step from its k-point to the true top. The gap of 8.29 eV is DD-RSH-CAM's by our DFT code on r²SCAN's structure, less the 0.02 eV by which relaxing narrowed it at the cell's k-point. DD-RSH-CAM's share of exact exchange falls from 100% at short range to 33% at long range, which is the inverse of the crystal's electronic permittivity, and is half way between at 0.3 Å.", "With r²SCAN, VASP also relaxed the states that are stable or nearly so in a larger supercell, of 252 atoms whose images lie 15.3 Å apart, and corrected them likewise. That changed their energies by +0.09 eV at +2, −0.01 eV at +1 and 0.00 eV at 0. DD-RSH-CAM wasn't run in that cell, and its energies at those charges are given the same changes.", "As the Fermi level rises through the gap, the defect's charge goes from +2 to 0. (+2/0) lies 5.01 eV above the valence-band top and 3.27 eV below the conduction-band bottom. It takes more than one electron at once (negative U), and there the charge +1 lies 0.47 eV higher. No negative state was found to be stable in the gap.", "Counting from the valence-band top, the study from r²SCAN's energies, in HSE06's gap of 6.3 eV, has (+2/0) at 3.47 eV. That puts (+2/0) 2.86 eV below HSE06's conduction-band bottom.", "At a charge of +2, one O atom nearby moves 1.0 Å towards the site, and then has 2 Si at 1.70 to 1.74 Å, while one other O atom moves 0.7 Å towards the site. At a charge of 0, its nearest Si (at first 1.62 Å away) moves about 0.15 Å inwards.", "The defect's own relaxation in DD-RSH-CAM gained 0.07 eV at +2, 0.03 eV at +1 and 0.02 eV at 0.", "The following capture's numbers are only for information, and aren't settled, since one of its two states isn't counted as stable. At a charge of 0 the defect can capture a hole from the valence-band top, which frees 4.55 eV. The atoms then move, by 3.3 amu^½ Å in mass-weighted distance, and give 1.53 eV to phonons, so the emission peaks at 3.02 eV. Of that relaxation, 0.46 eV is the correction for the cell's size, mostly for the ions' polarisation beyond it. The motion and its forces are only those within the cell. By the forces that set off that motion, the phonons' mean energy is 69 meV, and so the Huang–Rhys factor is 22. That makes the band 0.77 eV wide at half its height in the cold, and 0.82 eV at 300 K. The two states' parabolas cross 1.5 eV up, which is the classical barrier to capture without light. Any error in DD-RSH-CAM's gap passes into these energies. This capture is at the level (+1/0), 4.55 eV above the valence-band top and 3.74 eV below the conduction-band bottom. That isn't among the levels above, since the state at a charge of +1 misses being stable by 0.47 eV where it comes nearest. In that state, with one unpaired electron and 86% of the atoms' spin on one Si and three O, its nearest Si (at first 1.62 Å away) moves about 0.05 Å outwards.", "No run was made at a negative charge, since the search stops where PBEsol shows no level of the defect's own for more electrons, so such a state isn't ruled out.", "The levels on the other sites are only for information, and are from r²SCAN's energies in the first supercell, counted from HSE06's valence-band top. On O4 it costs 0.66 eV more in mid-gap, and has (+2/0) at 3.16 eV. On O3 it costs 0.38 eV more in mid-gap, and has (+2/+1) at 2.39 eV; (+1/0) at 3.24 eV. Another site is within 0.1 eV of the cheapest somewhere in the gap, and its donor and deepest levels may differ from the reported site's by over 0.25 eV, so the real crystal may have both sites' levels."]}, "run_times": {"this_property": ["Our DFT code, r²SCAN DFPT permittivity and Born charges with their ground state (28 atoms, 24 k-points, further k-points of its own for the field's response): 14 s on 16 vCPUs (AMD EPYC).", "Our DFT code, RPA@r²SCAN dielectric matrix at one q-point with its ground state (28 atoms, 2 k-points, 1,633 empty bands, 150 eV screening cutoff): 58 s on 16 vCPUs (AMD EPYC).", "Our DFT code, DD-RSH-CAM single point (28 atoms, 18 k-points): 85 s on 16 vCPUs (AMD EPYC).", "Our DFT code, DD-RSH-CAM's screened stand-in single point with band energies (28 atoms, 18 k-points, bands at 6 k-points): 3.3 min on 16 vCPUs (AMD EPYC).", "Our DFT code, r²SCAN single point (28 atoms, 24 k-points): 17 s on 4 vCPUs (AMD EPYC).", "Our DFT code, HSE06 single point with band energies (28 atoms, 18 k-points, bands at 6 k-points): 2.5 min on 16 vCPUs (AMD EPYC).", "Our DFT code, r²SCAN single point with band energies (28 atoms, 48 k-points, bands at 4 k-points): 12 s on 16 vCPUs (AMD EPYC).", "Our DFT code, r²SCAN DFPT Γ-point phonons, permittivity and Born charges with their ground state (28 atoms, 24 k-points, further k-points of its own for the field's response): 69 s on 16 vCPUs (AMD EPYC).", "pydefect, finite-size charge corrections, 24 runs: 2 to 4 s each on 4 vCPUs, summing to 64 s.", "Its runs, timed or not, include those on the perfect crystal, and the semilocal search for the defect's structures."]}}